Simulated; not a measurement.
{"formula": "Sr2AgAu3As4", "space_group": "P-4m2", "property": "Mössbauer parameters", "of": {"nucleus": "197Au"}, "method": {"name": "r²SCAN", "program": "dft", "known_error": "Those of linear gold(I) were 11 to 38% too small, and those of square-planar gold(III) up to 1.9 mm/s off, most of all where the measured one is near zero."}, "notes": ["Spin–orbit coupling is left out, which can move the gradients at and beside Au. In our tests it moved some heavy elements' by next to nothing, and Bi's in Bi₂Se₃ by over half."], "structure": {"cell": {"a": 4.524, "c": 10.847}, "sites": [["Sr", "2g", 0, 0.5, 0.2477], ["Ag", "1a", 0, 0, 0], ["Au", "1b", 0.5, 0.5, 0], ["Au", "2g", 0, 0.5, 0.6305], ["As", "1c", 0.5, 0.5, 0.5], ["As", "1d", 0, 0, 0.5], ["As", "2g", 0, 0.5, 0.8629]], "relaxed_in": "r²SCAN", "starting_structure": "a calculated one from the Alexandria database"}, "values": {"sites": {"Au1": {"isomer_shift_mm_per_s": null, "quadrupole_splitting_mm_per_s": -0.31, "Vzz_1e21_V_per_m2": -2.91, "asymmetry": 0, "Vzz_axis": "along c"}, "Au2": {"isomer_shift_mm_per_s": null, "quadrupole_splitting_mm_per_s": -1.33, "Vzz_1e21_V_per_m2": -12.6, "asymmetry": 0.01, "Vzz_axis": "along c (towards a neighbouring As)"}}}, "ground_state": {"method": "r²SCAN", "program": "dft", "energy_above_hull_meV_per_atom": 92, "magnetic_order": "none"}, "notes_on_the_results": {"notes": ["The parameters are for atoms at rest. Velocities are for the γ ray of 77.3 keV. The splitting has the sign of eQVzz, for the ground level's tabulated quadrupole moment Q of +547 mb (Stone, IAEA, INDC(NDS)-0833, 2021). A site's number counts its element's sites in the structure's order.", "At Au1 the isomer shift comes out as +0.60 mm/s.", "At Au2 the isomer shift comes out as +2.18 mm/s.", "By Löwdin's projections in the DFT code, Au1's d orbitals hold 9.69 electrons, and dxy + dx²−y² − (dxz + dyz)/2 − dz² is +0.03, with z along the axis of Vzz; Au2's d orbitals hold 9.57 electrons, and dxy + dx²−y² − (dxz + dyz)/2 − dz² is +0.01, with z along the axis of Vzz. These counts move charge from anions to cations, so they compare only between sites with like neighbours, and to about 0.03 electron. A positive imbalance makes Vzz more positive, but uneven p orbitals, which aren't counted, often outweigh it.", "The isomer shift is against a source in Pt, from the density at the nucleus by a straight line that is fitted to the measured shifts of 12 sites. It misses those by nearly a fifth of their range, so the shift isn't given as a value."]}, "run_times": {"this_property": ["r²SCAN single point with electric field gradients (10 atoms, 1,690 k-points): 4.8 min on 4 vCPUs (Intel Xeon).", "r²SCAN single point with electric field gradients on a coarser k-mesh as a check (10 atoms, 784 k-points): 1.7 min on 4 vCPUs (Intel Xeon).", "r²SCAN single point (10 atoms, 384 k-points): 80 s on 4 vCPUs (Intel Xeon).", "Together these used 31 vCPU-minutes."]}}